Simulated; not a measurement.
{"formula": "LaFe2Si", "space_group": "R-3m", "property": "magnetic moments under pressure", "method": {"name": "r²SCAN, from cells of slightly less and more volume with the shape and atoms relaxed, at 0 K", "program": "dft", "known_error": "In our tests of r²SCAN on three strongly magnetic metals, the net moment's fall with pressure was within 12% of the measured one in two of them, but three times too small in YFe₂, and in 29 crystals whose d ln m/d ln V was 1 or more, another meta-GGA found no magnetic order in half, and typically differed by a factor of two in the rest."}, "notes": ["The remaining notes are on the crystal's structure and ground state.", "r²SCAN puts the magnetic metals Cr, Fe and Co too low in energy beside many of their compounds, so one that has been made can seem unstable, most of all where that element is among its competing phases.", "r²SCAN can give a metal moments that are too large, or that the real one lacks, and can choose the wrong order."], "structure": {"cell": {"a": 4.093, "c": 15.619}, "sites": [["La", "3a", 0, 0, 0], ["Fe", "6c", 0, 0, 0.1847], ["Si", "3b", 0, 0, 0.5]], "relaxed_in": "r²SCAN", "starting_structure": "a calculated one from the Alexandria database"}, "values": {"log_moment_slope_with_log_volume": 1.26, "hydrostatic_bulk_modulus_GPa": 90.9}, "ground_state": {"method": "r²SCAN", "program": "dft", "energy_above_hull_meV_per_atom": 155, "magnetic_order": "antiferromagnetic"}, "notes_on_the_results": {"notes": ["With 2% less and more volume (steps of 0.02 in ln V), and the shape and atoms relaxed, in the same magnetic order, the pressure changes by +1.89 and −1.75 GPa, which is a bulk modulus of 90.9 GPa. Each 1% of volume changes a by 0.24% and c by 0.53%.", "The integral of the spin density's size, which is 1.28 μB per atom, changes by −2.59% when squeezed and by +2.46% when stretched, so d ln m/d ln V is 1.26."]}, "run_times": {"this_property": ["r²SCAN relaxation in a fixed cell, 5 runs (8 atoms, 722 k-points, spin-polarised): from 12 s to 23 s (both of those: 3 steps) on 16 vCPUs, summing to 93 s."]}}